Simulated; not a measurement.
{"formula": "BaCaPb", "space_group": "Pnma", "property": "Seebeck coefficient against doping and temperature", "of": {"carriers": "holes"}, "method": {"name": "Boltzmann equation at a constant relaxation time, on HSE06's bands with spin–orbit coupling, as our own script fitted them to its levels and r²SCAN's", "program": "The DFT code and BoltzTraP2 26.3.1", "known_error": "In our tests on 16 doped crystals with gaps under 1 eV in r²SCAN, it missed 66 measured coefficients by 20 μV/K in the median, and nine in ten by under 70."}, "notes": ["BoltzTraP2 interpolated the bands from 282 k-points that symmetry leaves distinct, and misses further points near the edges by about 4 meV.", "The undoped values hang on the gap, and the coefficient above all on the assumption that electrons and holes have the same relaxation time. At 300 K they hold only for a perfect crystal, since a real one's defects can outnumber so few carriers.", "Each mass is that of one parabolic band with as many holes and the same conductivity or Seebeck coefficient. Those are of the holes alone, and count the undoped crystal's own among them.", "While one sign of carrier conducts, the coefficient depends on how the relaxation time changes with energy, and not on its length. The second set of values has scattering in proportion to the density of states, which in doped crystals missed measurements by more, nearly always falling short, and sometimes had the wrong sign.", "The highest power factor is sought among the dopings of 10¹⁷ to 10²¹ per cm³ that give the coefficient the carriers' own sign, and leave the Fermi level within 0.5 eV of the gap.", "Doping only moves the Fermi level in the static crystal's bands, which is crude at 10²¹ per cm³. Phonon drag and polarons are left out, and whether the crystal can be so doped or so heated isn't calculated.", "The remaining notes are on the crystal's structure and ground state.", "The ground state's two gaps alone don't show whether spin–orbit coupling has inverted the bands.", "Without spin–orbit coupling, the gap in r²SCAN of a compound of Pb, Bi or Po can be far wider than the real one, as it is in PbTe and Bi₂Te₃.", "With spin–orbit coupling a gap in r²SCAN is usually too narrow, unless the bands are inverted, so it needn't be nearer the real one than the gap without."], "caution": "Some of these results are doubtful; see the notes after them.", "structure": {"cell": {"a": 8.955, "b": 5.354, "c": 9.745}, "sites": [["Ba", "4c", 0.0208, 0.25, 0.1816], ["Ca", "4c", 0.144, 0.25, 0.5724], ["Pb", "4c", 0.2758, 0.25, 0.8927]], "relaxed_in": "r²SCAN", "starting_structure": "a calculated one from the Materials Project"}, "values": {"net_doping_per_cm3": [1e+18, 1e+19, 1e+20, 1e+21], "seebeck_coefficient_microvolt_per_K": {"300 K": [529, 333, 150, 29], "600 K": [-15, 363, 223, 59], "900 K": [-90, 26, 245, 88]}, "seebeck_coefficient_with_scattering_by_density_of_states_microvolt_per_K": {"300 K": [468, 278, 108, -7], "600 K": [-309, 115, 174, 11], "900 K": [-219, -205, 112, 35]}, "seebeck_coefficient_by_axis_microvolt_per_K": {"a": {"300 K": [515, 319, 136, 11], "600 K": [274, 380, 202, 32], "900 K": [90, 194, 235, 60]}, "b": {"300 K": [544, 348, 164, 36], "600 K": [-85, 359, 237, 67], "900 K": [-117, -8, 252, 95]}, "c": {"300 K": [537, 348, 190, 70], "600 K": [-342, 217, 293, 125], "900 K": [-273, -222, 256, 163]}}, "conductivity_over_relaxation_time_1e18_per_ohm_m_s": {"300 K": [0.049, 0.48, 4.2, 24], "600 K": [0.17, 0.38, 3.3, 20], "900 K": [0.94, 0.88, 2.6, 17]}, "conductivity_over_relaxation_time_by_axis_1e18_per_ohm_m_s": {"a": {"300 K": [0.078, 0.76, 6.2, 24], "600 K": [0.14, 0.5, 4.3, 20], "900 K": [0.64, 0.74, 3.1, 17]}, "b": {"300 K": [0.067, 0.67, 6.2, 43], "600 K": [0.32, 0.6, 5.2, 37], "900 K": [1.8, 1.6, 4.4, 31]}, "c": {"300 K": [0.0028, 0.028, 0.24, 3.7], "600 K": [0.053, 0.039, 0.29, 3.5], "900 K": [0.37, 0.28, 0.35, 3.4]}}, "undoped_seebeck_coefficient_microvolt_per_K": {"300 K": -210, "600 K": -138, "900 K": -102}, "undoped_seebeck_coefficient_with_scattering_by_density_of_states_microvolt_per_K": {"300 K": -597, "600 K": -323, "900 K": -219}, "undoped_seebeck_coefficient_by_axis_microvolt_per_K": {"a": {"300 K": 376, "600 K": 161, "900 K": 75}, "b": {"300 K": -360, "600 K": -193, "900 K": -128}, "c": {"300 K": -656, "600 K": -371, "900 K": -277}}, "undoped_conductivity_over_relaxation_time_1e18_per_ohm_m_s": {"300 K": 0.002, "600 K": 0.18, "900 K": 0.95}, "undoped_conductivity_over_relaxation_time_by_axis_1e18_per_ohm_m_s": {"a": {"300 K": 0.0015, "600 K": 0.12, "900 K": 0.63}, "b": {"300 K": 0.0039, "600 K": 0.36, "900 K": 1.8}, "c": {"300 K": 0.00068, "600 K": 0.069, "900 K": 0.38}}, "undoped_carriers_of_each_sign_per_cm3": {"300 K": 1.3e+16, "600 K": 1.5e+18, "900 K": 1.1e+19}, "fermi_level_below_the_valence_band_top_eV": {"300 K": [-0.1, -0.04, 0.03, 0.2], "600 K": [-0.22, -0.14, -0.01, 0.19], "900 K": [-0.26, -0.22, -0.08, 0.16]}, "conductivity_mass_in_electron_masses": {"300 K": [0.57, 0.58, 0.67, 1.2], "600 K": [0.8, 0.81, 0.86, 1.4], "900 K": [1.1, 1.1, 1.1, 1.7]}, "seebeck_mass_in_electron_masses": {"300 K": [1.3, 1.3, 1.3, 0.98], "600 K": [1.3, 1.3, 1.3, 1.0], "900 K": [1.2, 1.2, 1.2, 1.0]}, "highest_power_factor_over_relaxation_time_1e10_W_per_m_K2_s": {"300 K": 9.5, "600 K": 18, "900 K": 21}, "doping_at_that_power_factor_per_cm3": {"300 K": 8e+19, "600 K": 2e+20, "900 K": 3e+20}, "seebeck_coefficient_at_that_power_factor_microvolt_per_K": {"300 K": 164, "600 K": 175, "900 K": 174}, "gap_of_these_bands_eV": 0.38}, "ground_state": {"method": "r²SCAN", "program": "dft", "energy_above_hull_meV_per_atom": 0, "magnetic_order": "none"}, "notes_on_the_results": {"notes": ["The bands are r²SCAN's, corrected by a fit to HSE06's own levels at 48 k-points. Near the edges the fit misses a point that is left out of it by about 17 meV, on average.", "The bands have a gap of 0.38 eV, against a gap of 0.32 eV in r²SCAN with spin–orbit coupling. HSE06 was made self-consistent on a thin k-mesh, which can widen a narrow gap by about 0.05 eV.", "Within 0.3 eV of their top, the valence bands have maxima at a point near k = (0, 0.06, 0) (2 valleys), at Γ (one valley, 0.12 eV lower) and at Γ (one valley, 0.16 eV lower). Here k is in the reciprocal axes of the conventional cell. Near the valence band's top the fit misses one of HSE06's own levels by 25 meV, so a valley there may be only the fit's, and the holes' masses and coefficients may be well off. Valleys with a barrier of under 15 meV between them count as one.", "The undoped crystal's own electrons and holes change the coefficient by 10 μV/K or more up to 10¹⁹ per cm³ at 600 K and up to 10²⁰ at 900 K, and the second set's often at heavier doping and lower temperature too. Those values, of which some even have their sign reversed, hang on the gap, and on giving electrons and holes the same relaxation time.", "The values without an axis are for grains of all orientations side by side. It can conduct under 5% as well along c as it does at best, so the coefficient there is of little use, and a few carriers of the other sign can set it."]}, "run_times": {"this_property": ["r²SCAN+SOC single point with band energies, 8 runs (12 atoms, 54 k-points): from 18 s (bands at 6 k-points) to 88 s (bands at 97 k-points) on 16 vCPUs (AMD EPYC), summing to 6.3 min.", "Gaussian-process model of a hybrid's correction to the bands, 4 runs: 3 s each on 4 vCPUs (AMD EPYC), summing to 12 s.", "HSE06+SOC single point with band energies, 4 runs (12 atoms, 12 k-points, light settings): from 78 s (bands at 9 k-points) to 1.8 min (bands at 12 k-points) on 32 vCPUs (AMD EPYC), summing to 6.2 min.", "BoltzTraP2, band interpolation and Boltzmann transport (12 atoms, 16 bands, 282 irreducible k-points): 11 s on 4 vCPUs (AMD EPYC).", "BoltzTraP2, band interpolation and search for valleys (12 atoms, 16 bands, 282 irreducible k-points): 6 s on 4 vCPUs (AMD EPYC).", "Together these used 5.0 vCPU-hours."]}}